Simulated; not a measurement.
{"formula": "Li2Mg2TeO6", "space_group": "C2/m", "property": "relaxed structure and formation energy", "method": {"name": "r²SCAN", "program": "dft", "known_error": "On oxides and halides in our tests, it missed measured formation enthalpies by 0.07 eV per atom and volumes by 1% on average. Its competing phases and elements may have used any of our builds. Put on one zero, their energies agreed within 0.13 meV per atom in nine of ten, but about one magnetic run in fifty ended in another state."}, "notes": ["A learned potential took the relaxation's first steps, and DFT finished it. No distortion of lower symmetry was looked for, except any that an order of spins or orbitals brings, so the crystal may be unstable against one.", "The values with spin–orbit coupling rest on a further run, with no atom moved. All the others leave it out.", "The hull is built from a list of measured and predicted phases of these elements, in the same method. Most of those were relaxed by a learned potential and then loosely by DFT, which in a few left the potential's cell as it was.", "A label such as O1 counts that element's sites, in the structure's order.", "The formation energy is relative to bcc Li, hcp Mg, trigonal Te and O₂ molecules.", "Our list of phases has no other structure of this formula, so none was compared.", "The gap in r²SCAN is typically 20 to 30% too narrow, by our tests."], "structure": {"cell": {"a": 5.275, "b": 8.904, "c": 5.182, "beta": 109.65}, "sites": [["Li", "4g", 0, 0.1714, 0], ["Mg", "4h", 0, 0.3367, 0.5], ["Te", "2c", 0, 0, 0.5], ["O", "4i", 0.2328, 0, 0.2843], ["O", "8j", 0.2186, 0.16, 0.7195]], "relaxed_in": "r²SCAN", "before_relaxation": {"source": "a calculated one, made by putting other elements into a structure from the Materials Project or the Crystallography Open Database and relaxing it with the learned potential PET-OMat", "space_group": "C2/m", "cell": {"a": 5.328, "b": 9.028, "c": 5.268, "beta": 108.56}, "sites": [["Li", "4g", 0, 0.1652, 0], ["Mg", "4h", 0, 0.3362, 0.5], ["Te", "2c", 0, 0, 0.5], ["O", "4i", 0.2361, 0, 0.284], ["O", "8j", 0.2146, 0.1599, 0.718]]}}, "values": {"formation_energy_eV_per_atom": -2.164, "energy_above_hull_meV_per_atom": 52, "cohesive_energy_eV_per_atom": 4.52, "band_gap_eV": 3.95, "gap_is_direct": false, "least_direct_gap_eV": 4.38, "density_g_per_cm3": 4.14, "volume_Å3_per_atom": 10.42, "magnetic_order": "none", "formation_energy_with_spin_orbit_eV_per_atom": -2.157, "band_gap_with_spin_orbit_eV": 3.95, "least_direct_gap_with_spin_orbit_eV": 4.38, "dimensions_of_bonding": 3, "is_polar": false, "nearest_neighbours_Å": {"Te–O": 1.92, "Mg–O": 2.05, "Li–O": 2.14}, "neighbours": {"Li": "6 O (2 at 2.14, 2 at 2.19 and 2 at 2.26 Å) [LiO₆ octahedron, angles 80 to 97°]", "Mg": "6 O (2 at 2.05, 2 at 2.07 and 2 at 2.15 Å) [MgO₆ octahedron, angles 79 to 100°]", "Te": "6 O (2 at 1.92 and 4 at 1.94 Å) [TeO₆ octahedron, angles 86 to 94°]", "O1": "1 Te at 1.92 Å, 2 Mg at 2.07 Å and 2 Li at 2.19 Å", "O2": "1 Te at 1.94 Å, 2 Mg at 2.05 and 2.15 Å and 2 Li at 2.14 and 2.26 Å"}, "shortest_distances_of_other_pairs_Å": {"Mg–Mg": 2.91, "Li–Mg": 2.98, "Li–Li": 2.99}, "lowest_mixture_of_other_formulas": [{"formula": "Li4MgTeO6", "space_group": "C2", "share_of_atoms": 0.545, "formation_energy_eV_per_atom": -2.115, "structure_is_from": "OQMD"}, {"formula": "Mg3TeO6", "space_group": "R-3", "share_of_atoms": 0.455, "formation_energy_eV_per_atom": -2.336, "structure_is_from": "the Materials Project"}], "energy_above_that_mixture_meV_per_atom": 52}, "notes_on_the_results": {"notes": ["Through its 6 O, Li shares edges with 3 Li, 4 Mg and 2 Te, and corners with 4 Mg and 2 Te. Through its 6 O, Mg shares edges with 4 Li, 3 Mg and 3 Te, and corners with 4 Li. Through its 6 O, Te shares edges with 4 Li and 6 Mg, and corners with 4 Li.", "No moments survive from a start with parallel spins.", "The band gap is indirect, from the zone-boundary point k = (0, 1, 0) to Γ. The least direct gap lies at a point near k = (0, 0.11, 0). Here k is in the reciprocal axes of the conventional cell."]}, "run_times": {"relaxation_and_ground_state": ["r²SCAN single point, 3 runs (11 atoms): from 6 s (60 k-points) to 16 s (100 k-points, spin-polarised) on 4 vCPUs (Intel Xeon), summing to 31 s.", "r²SCAN relaxation (11 atoms, 100 k-points, 6 steps): 18 s on 4 vCPUs (Intel Xeon).", "r²SCAN single point with band energies, 3 runs (11 atoms, 84 k-points): from 6 s (bands at 17 k-points) to 18 s (bands at 151 k-points) on 4 vCPUs (Intel Xeon), summing to 31 s.", "r²SCAN+SOC single point with band energies (11 atoms, 60 k-points, bands at 13 k-points): 9 s on 16 vCPUs (Intel Xeon).", "Together these used 7.7 vCPU-minutes."]}}